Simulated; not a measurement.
{"formula": "Nd3Sb5O12", "space_group": "I-43m", "property": "electric field gradients and quadrupole couplings", "method": {"name": "r²SCAN", "program": "our DFT code", "known_error": "In our tests on 74 crystals, 83 quadrupole couplings of various elements lay typically 10% from the measured ones, and within 25% four times in five, though small ones can be far off."}, "notes": ["The gradients are for atoms at rest. Vzz is the tensor's principal value of largest size. A coupling is the size of eQVzz/h, for the isotope's tabulated quadrupole moment Q (Stone, IAEA, INDC(NDS)-0833, 2021). A site's number counts its element's sites in the structure's order.", "Spin–orbit coupling is left out, which can move the gradients at and beside Sb. In our tests it moved some heavy elements' by next to nothing, and Bi's in Bi₂Se₃ by over half.", "Any hyperfine field from the 4f moments of Nd is left out.", "The remaining notes are on the crystal's structure and ground state.", "Nd is calculated as trivalent, with its 4f electrons held in the core, so their moment and levels are left out. Its PAW file is pslibrary's, regenerated with an added f projector that was set by agreement with VASP.", "The gap in r²SCAN is usually too narrow, but the 4f levels that are left out, above all Pr's and Tb's, can really lie inside a wide gap, and make the real one narrower still.", "The ground state's values with spin–orbit coupling are our DFT code's without it, plus the changes that VASP finds in r²SCAN, since our DFT code can't add it with our PAW files that hold 4f electrons in the core."], "values": {"sites": {"Nd": {"Vzz_1e21_V_per_m2": null}, "Sb1": {"Vzz_1e21_V_per_m2": -32.1, "asymmetry": 0.0, "Vzz_axis": "along ⟨111⟩", "isotope": "121Sb", "quadrupole_coupling_size_MHz": 422, "highest_NQR_line_MHz": 127}, "Sb2": {"Vzz_1e21_V_per_m2": -39.1, "asymmetry": 0.62, "Vzz_axis": "along ⟨100⟩", "isotope": "121Sb", "quadrupole_coupling_size_MHz": 513, "highest_NQR_line_MHz": 145}, "O1": {"Vzz_1e21_V_per_m2": 7.69, "asymmetry": 0.15, "isotope": "17O", "quadrupole_coupling_size_MHz": 4.76, "highest_NQR_line_MHz": 1.42}, "O2": {"Vzz_1e21_V_per_m2": 7.46, "asymmetry": 0.56, "isotope": "17O", "quadrupole_coupling_size_MHz": 4.62, "highest_NQR_line_MHz": 1.31}}}, "structure": {"cell": {"a": 11.048}, "sites": [["Nd", "12d", 0.25, 0.5, 0], ["Sb", "8c", 0.2465, 0.2465, 0.2465], ["Sb", "12e", 0.2803, 0, 0], ["O", "24g", 0.0977, 0.0977, 0.391], ["O", "24g", 0.1383, 0.1383, 0.6658]], "relaxed_in": "r²SCAN", "starting_structure": "a calculated one from the Materials Project"}, "ground_state": {"method": "r²SCAN", "program": "our DFT code", "energy_above_hull_meV_per_atom": 0, "magnetic_order_without_4f_moments": "none"}, "notes_on_the_results": {"notes": ["In 10²¹ V/m², Vzz comes out as −21.0 (asymmetry 0.00) at Nd. That isn't given as a value, since the 4f electrons are frozen as a round shell, which leaves out their own gradient.", "By Löwdin's projections, Sb1's p orbital along the axis of Vzz holds 0.88 electrons, and the two across it 0.54 each on average; Sb2's p orbital along the axis of Vzz holds 0.91 electrons, and the two across it 0.54 each on average. These counts move charge from anions to cations, so they compare only between sites with like neighbours, and to about 0.03 electron. In our tests such counts followed large changes of a gradient, but not always those of about 10%."]}, "run_times": {"this_property": ["Our DFT code, r²SCAN single point with electric field gradients (40 atoms, 4×4×4 k-mesh): 43 s on 4 vCPUs (AMD EPYC).", "Our DFT code, r²SCAN single point (40 atoms, 4×4×4 k-mesh): 70 s on 4 vCPUs (AMD EPYC).", "Together these used 7.5 vCPU-minutes."]}}